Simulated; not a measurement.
{"formula": "CrNi2Pd", "space_group": "P4/mmm", "property": "optical response and colour of a metal", "method": {"name": "r²SCAN", "program": "dft", "known_error": "In our tests on 21 metals, its reflectance near 633 nm missed the measured one by 4 percentage points in the median, but by 19 to 28 in copper, TiN and AuAl₂, and in an earlier test by 38 in VN."}, "notes": ["The spectrum is that of independent particles, without local fields or spin–orbit coupling. The free electrons' damping isn't calculated, but taken as 0.1 eV. The transitions between bands are smeared by 0.1 eV, and their lifetimes, which would smooth peaks and dips, are left out.", "A reflectance is a flat surface's at normal incidence, and the colour is that of its mirror reflection in daylight. They and ε are means over polarisations. The film is free-standing and has that mean ε, and the sunlight is AM1.5G. The sphere is far smaller than the wavelength, and a value for a range is a mean over photon energy.", "These are the figures of the magnetic order that is given, and can change much with that order. The plasma energy and colour can be far off if the moments are false. Its magnetic order, with its orbitals, has less symmetry than the structure, and so adds to any difference between polarisations. Domains, or warmth, would average that part out.", "The lowest plasmon is taken as the first energy at which ε₁ rises through zero with an ε₂ under 2, or under 5 if that zero is sharp.", "The remaining notes are on the crystal's structure and ground state.", "r²SCAN puts the magnetic metals Cr, Fe and Co too low in energy beside many of their compounds, so one that has been made can seem unstable, most of all where that element is among its competing phases.", "r²SCAN can give a metal moments that are too large, or that the real one lacks, and can choose the wrong order."], "values": {"unscreened_plasma_energy_of_free_electrons_eV": 3.96, "least_unscreened_plasma_energy_over_polarisations_eV": 3.02, "polarisation_of_plasmon_and_onset": "across c", "lowest_plasmon_eV": null, "interband_onset_eV": null, "reflectance_percent": {"450 nm": 64, "550 nm": 68, "633 nm": 68, "650 nm": 68}, "permittivity_at_633_nm": {"ε1": -12, "ε2": 31}, "interband_ε2": {"0.5 eV": 117, "0.75 eV": 78, "1 eV": 62, "1.25 eV": 50, "1.5 eV": 41, "2 eV": 30, "3 eV": 15, "5 eV": 6.7}, "plasmonic_quality_−ε1/ε2_at_633_nm": 0.39, "colour_CIELAB": {"L*": 86, "a*": -1, "b*": 3, "C*": 3}, "sunlight_absorbed_by_an_opaque_piece_percent": 30, "daylight_through_a_10_nm_film_percent": 16, "width_of_hyperbolic_range_eV": 0.0, "absorption_of_a_small_sphere_in_water_um2_per_um3": {"400 to 700 nm": 12, "700 to 1350 nm": 3.1}, "mean_interband_ε2_from_800_to_2500_nm": 66}, "structure": {"cell": {"a": 2.595, "c": 7.298}, "sites": [["Cr", "1a", 0, 0, 0], ["Ni", "2h", 0.5, 0.5, 0.2411], ["Pd", "1b", 0, 0, 0.5]], "relaxed_in": "r²SCAN", "starting_structure": "a calculated one from the Alexandria database"}, "ground_state": {"method": "r²SCAN", "program": "dft", "energy_above_hull_meV_per_atom": 98, "magnetic_order": "ferrimagnetic"}, "notes_on_the_results": {"notes": ["The free electrons' plasma energy is 3.96 eV (4.3 across c and 3.0 along c). The plasmon is given for light polarised across c, where the crystal conducts best. That polarisation's ε₁ first rises through zero at 9.13 eV, but with an ε₂ of 2.2 that is too damped to count as a plasmon. With such a loss a zero counts only if its width is under a fifth of its energy, and this one's width is 9.07 eV. That polarisation has no plasmon up to 24 eV.", "For light polarised across c, the ε₂ of the transitions between bands is already over 1 at 0.3 eV, the lowest energy that is looked at, so no onset is given.", "At 633 nm, depending on the polarisation, it reflects 66% across c and 71% along c, a contrast of 4 points by the unrounded values.", "The absorption of a small sphere of it in water has no strong, clear peak between 0.5 and 5 eV, but rises to 80 μm² per μm³ by 5 eV. The sphere's plasmon needs ε₁ near −3.5 and a small ε₂.", "From 0.31 eV to 1.31 eV, ε₁ is negative for one polarisation and positive for another. But to count as hyperbolic it has to be larger in size than ε₂ in both, and no such range is 0.05 eV wide. Within that stretch it comes nearest at 0.48 eV, where ε is −69 + 154i across c and 38 + 94i along c."]}, "run_times": {"this_property": ["r²SCAN single point with independent-particle optics (8 atoms, 1,125 k-points, 142 bands, k·p interpolation between the k-points, spin-polarised): 5.2 min on 4 vCPUs (Intel Xeon)."]}}